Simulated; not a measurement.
{"formula": "CeRuGeH2", "space_group": "Cmcm", "property": "relaxed structure and formation energy", "method": {"name": "r²SCAN", "program": "dft", "known_error": "On compounds other than oxides and halides in our tests, it missed measured formation enthalpies by 0.06 eV per atom and volumes by 1.6% on average. Its competing phases and elements may have used any of our builds. Put on one zero, their energies agreed within 0.13 meV per atom in nine of ten, but about one magnetic run in fifty ended in another state."}, "notes": ["A learned potential took the relaxation's first steps, and DFT finished it. No distortion of lower symmetry was looked for, except any that an order of spins or orbitals brings, so the crystal may be unstable against one.", "The hull is built from a list of measured and predicted phases of these elements, in the same method. Most of those were relaxed by a learned potential and then loosely by DFT, which in a few left the potential's cell as it was.", "In our tests the cohesive energies of 22 transition metals missed by 0.4 eV per atom on average, and a compound carries its elements' errors in proportion.", "The states at the Fermi level are averaged over about 0.1 eV.", "The formation energy leaves out zero-point energy, which matters with so much hydrogen.", "The formation energy is relative to fcc Ce, hcp Ru, diamond Ge and H₂ molecules.", "Our list of phases has no other structure of this formula, so none was compared.", "r²SCAN leaves the 4f electron of trivalent Ce at the Fermi level, which can make an insulator a metal. A partly filled 4f shell has several states in r²SCAN, and a calculation can end in one that is up to 0.1 eV per atom above the lowest.", "r²SCAN can give a metal moments that are too large, or that the real one lacks, and can choose the wrong order.", "The moment on Ce is the spin alone, without the orbital moment, which opposes the spin and is usually larger."], "caution": "Some of these results are doubtful; see the notes after them.", "structure": {"cell": {"a": 4.011, "b": 10.772, "c": 5.96}, "sites": [["Ce", "4c", 0, 0.2965, 0.25], ["Ru", "4a", 0, 0, 0], ["Ge", "4c", 0, 0.5757, 0.25], ["H", "8f", 0, 0.1562, 0.5571]], "relaxed_in": "r²SCAN", "before_relaxation": {"source": "a calculated one from the Alexandria database", "space_group": "Cmcm", "cell": {"a": 4.041, "b": 10.588, "c": 5.922}, "sites": [["Ce", "4c", 0, 0.2955, 0.25], ["Ru", "4a", 0, 0, 0], ["Ge", "4c", 0, 0.5795, 0.25], ["H", "8f", 0, 0.1603, 0.5628]]}}, "values": {"formation_energy_eV_per_atom": -0.628, "energy_above_hull_meV_per_atom": 5, "cohesive_energy_eV_per_atom": 4.39, "band_gap_eV": 0.0, "states_at_fermi_level_per_eV_per_atom": 0.49, "unenhanced_sommerfeld_coefficient_mJ_per_K2_per_mol_of_atoms": 1.15, "density_g_per_cm3": 8.15, "volume_Å3_per_atom": 12.88, "magnetic_order": "ferromagnetic", "kind_of_order_is_decided_in_this_method": false, "net_moment_μB_per_formula_unit": 0.83, "dimensions_of_bonding": 3, "is_polar": false, "nearest_neighbours_Å": {"Ru–H": 1.72, "Ce–H": 2.37, "Ru–Ge": 2.63}, "neighbours": {"Ce": "6 H at 2.37 Å, 5 Ge (1 at 3.01, 2 at 3.11 and 2 at 3.28 Å), 6 Ru (4 at 3.32 and 2 at 3.52 Å) and 4 Ce at 3.73 Å", "Ru": "2 H at 1.72 Å (180° apart), 4 Ge at 2.63 Å, 2 Ru at 2.98 Å and 6 Ce (4 at 3.32 and 2 at 3.52 Å)", "Ge": "4 Ru at 2.63 Å and 5 Ce (1 at 3.01, 2 at 3.11 and 2 at 3.28 Å)", "H": "1 Ru at 1.72 Å and 3 Ce at 2.37 Å"}, "shortest_distances_of_other_pairs_Å": {"Ge–Ge": 3.4}, "lowest_mixture_of_other_formulas": [{"formula": "CeRuH5", "space_group": "Cc", "share_of_atoms": 0.467, "formation_energy_eV_per_atom": -0.49, "structure_is_by_analogy": true}, {"formula": "CeRu2Ge2", "space_group": "I4/mmm", "share_of_atoms": 0.333, "formation_energy_eV_per_atom": -0.716, "structure_is_from": "the Materials Project"}, {"formula": "CeGeH", "space_group": "Cmcm", "share_of_atoms": 0.2, "formation_energy_eV_per_atom": -0.83, "structure_is_from": "Alexandria"}], "energy_above_that_mixture_meV_per_atom": 5}, "notes_on_the_results": {"notes": ["Through its 6 H, Ce shares edges with 6 Ce. That count leaves out Ru and Ge.", "The relaxed crystal is itself among the listed phases, one from Alexandria.", "The magnetic order is undecided, since the lowest states are too close to rank with confidence."]}, "run_times": {"relaxation_and_ground_state": ["The learned potential PET-MAD, first guess at the structure, which DFT may not use (10 atoms): 11 s on 4 vCPUs (AMD EPYC).", "r²SCAN single point, 7 runs (10 atoms): from 11 s (240 k-points, light settings) to 24 s (240 k-points, spin-polarised, light settings) on 4 vCPUs (Intel Xeon), summing to 2.1 min.", "r²SCAN single point, 9 runs (spin-polarised): from 11 s (20 atoms, 120 k-points, light settings) to 52 s (20 atoms, 336 k-points) on 16 vCPUs (Intel Xeon), summing to 3.5 min.", "r²SCAN relaxation (10 atoms, 320 k-points, spin-polarised, 6 steps): 15 s on 16 vCPUs (Intel Xeon).", "r²SCAN single point with band energies (10 atoms, 672 k-points, bands at 261 k-points, spin-polarised): 18 s on 16 vCPUs (Intel Xeon).", "Together these used 74 vCPU-minutes."]}}